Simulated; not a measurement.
{"formula": "Ca4Ti4O11", "space_group": "Pm", "property": "band gap and magnetic moments under pressure", "method": {"name": "r²SCAN+U (U = 1.4 eV on Ti), from cells of slightly less and more volume with the shape and atoms relaxed, at 0 K", "program": "dft", "known_error": "In our tests of r²SCAN on nine mostly stiff crystals without moments, the gap's dE/d ln V was on average 1.0 eV from the measured one and its dE/dP 7 meV per GPa, though a soft crystal's error per GPa can be many times that, and those tests say nothing of a magnet's slopes."}, "notes": ["The remaining notes are on the crystal's structure and ground state.", "r²SCAN+U can choose the wrong magnetic order, or give one to a crystal that really has none."], "caution": "Some of these results are doubtful; see the notes after them.", "values": {"gap_slope_with_pressure_meV_per_GPa": null, "gap_slope_with_log_volume_eV": null, "least_direct_gap_slope_with_log_volume_eV": 5.01, "log_moment_slope_with_log_volume": 4.39, "hydrostatic_bulk_modulus_GPa": 142}, "structure": {"cell": {"a": 5.385, "b": 7.642, "c": 5.487, "beta": 89.99}, "sites": [["Ca", "1a", 0, 0, 0], ["Ca", "1a", 0.4689, 0, 0.5007], ["Ca", "1b", 0.4921, 0.5, 0.4305], ["Ca", "1b", 0.9818, 0.5, 0.9171], ["Ti", "2c", 0.4949, 0.2442, 0.9673], ["Ti", "2c", 0.9814, 0.2514, 0.4686], ["O", "1a", 0.566, 0, 0.9176], ["O", "1a", 0.9024, 0, 0.4242], ["O", "1b", 0.0658, 0.5, 0.48], ["O", "2c", 0.1887, 0.2098, 0.7407], ["O", "2c", 0.2721, 0.2178, 0.2378], ["O", "2c", 0.6953, 0.2949, 0.6672], ["O", "2c", 0.7653, 0.3033, 0.1663]], "relaxed_in": "r²SCAN+U (U = 1.4 eV on Ti)", "starting_structure": "a calculated one from the Open Quantum Materials Database"}, "ground_state": {"method": "r²SCAN+U", "program": "dft", "energy_above_hull_meV_per_atom": 76, "band_gap_eV": 0.53, "magnetic_order": "antiferromagnetic"}, "notes_on_the_results": {"notes": ["With 2% less and more volume (steps of 0.02 in ln V), and the shape and atoms relaxed, in the same magnetic order, the pressure changes by +2.99 and −2.69 GPa, which is a bulk modulus of 142 GPa. Each 1% of volume changes a by 0.29%, b by 0.40% and c by 0.31%, and the angles too.", "The r²SCAN+U gap changes by −101 meV when squeezed and by +29 meV when stretched. Those make no single slope, as the top of the valence bands moves to another k-point when stretched. The squeezed side alone gives a dE/d ln V of 5.06 eV and the stretched side 1.45, and neither counts as a result.", "The least direct gap changes by −102 meV when squeezed and by +99 meV when stretched, so its dE/d ln V is 5.01 eV and its dE/dP is −35.3 meV per GPa.", "The integral of the spin density's size, which is 0.07 μB per atom, changes by −10.00% when squeezed and by +7.57% when stretched, so d ln m/d ln V is 4.39.", "The remaining notes are on the crystal's structure and ground state.", "Against the structure on which the magnetic orders were first compared, the lowest one's relaxation shifts atoms by up to 0.05 Å.", "Where a spin is spread over several atoms, as here, the gap in r²SCAN+U was mostly from a tenth to nearly all of HSE06's in our tests."]}, "run_times": {"this_property": ["r²SCAN+U relaxation in a fixed cell, 7 runs (38 atoms, 96 k-points, spin-polarised): from 2.5 min (3 steps) to 12 min (7 steps) on 16 vCPUs (AMD EPYC), summing to 46 min.", "r²SCAN+U single point with band energies, 3 runs (38 atoms, 96 k-points, spin-polarised): from 1.9 min to 3.2 min (both of those: bands at 54 k-points) on 16 vCPUs (AMD EPYC), summing to 7.0 min.", "Together these used 14 vCPU-hours."]}}